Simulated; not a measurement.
{"property": "formation energy and charge levels of a defect in a 2D semiconductor or insulator", "host": "monolayer WSe₂ (2H)", "formula": "WSe2", "defect": "Fe on a site of W", "symbol": "Fe_W", "series": ["Atoms on a site of W, in monolayer WSe₂, with what is put in changing", "Monolayers with Fe on the site of a cation, with the host changing", "Fe_W in monolayer WSe₂, with the biaxial strain changing"], "method": "Plane-wave PAW DFT in our DFT code, on a free-standing monolayer that repeats only in its plane, with no symmetry and no vibrations. r²SCAN+rVV10 made 78 rough relaxations in a cell of 48 sites at one k-point, from different sites, remade bonds, random moves and net spins, and from the lowest neutral shapes among 120 relaxations in the learned potential PET-MAD and in another. r²SCAN+rVV10 relaxed the lowest few at each charge in the main cell of 108 sites at Γ, and HSE06, which has no dispersion here, relaxed the lowest few of those, and each charge's shape at the next. r²SCAN+rVV10 also tried HSE06's lowest. rev-vdW-DF2 relaxed only r²SCAN+rVV10's lowest, or failing that HSE06's. Each of these three functionals has its own lattice, which is held. Forces were brought under 0.025 eV/Å. The charges from −2 to +2 were tried. The screened hybrid is a single point on HSE06's structure. It is r²SCAN with a share of exact exchange that follows the sheet's calculated screening, from 6% at short range to 100% at long range. Spin–orbit coupling is only in the values that name it, which are single points with any moment along the normal. Each listed charge's lowest state in the main cell was tested by our DFT code's search for lower electronic states. A charged cell is corrected to a lone defect by our own form of the dielectric-slab correction (after Komsa and others, Phys. Rev. X 4, 031044), with r²SCAN+rVV10's static polarisabilities and the far atoms' potentials.", "lab_check_and_known_error": "This kind missed its lab check for levels, sites and ionisation energies, and passed it for the type of doping. The levels were measured by tunnelling in Mo and W dichalcogenides on substrates, while these sheets are free, and are themselves uncertain by 0.1 to 0.35 eV. With spin–orbit shifts added, HSE06's one-electron levels missed 21 measured depths by 0.30 eV on average (14% of the gap, against a mark of 10%), mostly by being shallower, and ordered 87% of clearly different pairs rightly. Its charge transition levels missed 12 by 0.29 eV (15%), the screened hybrid's by 0.27 (14%), and both ordered only 55% rightly. HSE06 had the measured type of doping in 24 of 26 cases, and the site, shape or spin in 10 of 14, some of them measured on thicker crystals, and two hosts' ionisation energies missed by 3% on average. Before doubtful measurements were set aside those were 25 of 29, 10 of 15 and, for three hosts, 6%. No formation energy was checked against a measurement. In r²SCAN+rVV10, and mostly in Mo and W dichalcogenides, a cell about twice as large moved formation energies and levels by 0.02 eV on average (under 1% of the mean energy or gap), though a shallow carrier's can move by 0.2. In that functional VASP repeated 49 formation energies to 0.02 eV on average (0.7% of their mean size), and 99 levels to under 0.01 eV (0.3% of the gap). In 59 cases from across this kind, a search with three times the starts found an HSE06 state that was over 0.1 eV lower (4% of a typical gap) at 10 of 195 charges, by up to 0.85 eV, though at none in a Mo or W dichalcogenide.", "definitions": "A defect counts as named while its guests stay near their sites and no other atom leaves its own by most of a bond. Other defects of the same atoms, such as swaps, weren't searched in full. Charge transition levels are thermodynamic, between the lowest shapes and spins found at each charge, and include the weakly screened energy of charging a sheet in vacuum. Of the band gaps, only the screened hybrid's and G₀W₀'s have that energy too, so a level just beyond another method's edge (a negative depth) can be inside a free sheet's gap. The screened hybrid's depths can be a few tenths of an eV too large, as its gap is mostly wider than G₀W₀'s and lacks spin–orbit coupling. A substrate or a dielectric would narrow the gap, and make donors and acceptors shallower. A carrier spreads over the cell if its mean weight on the outer half of the atoms is over 60% of that on all. A charge that is only such a carrier isn't counted, and a method that doesn't hold a charge has no value for its levels. A defect that is positive at mid-gap acts as a donor, and one that is negative as an acceptor, while a neutral one may still be a deep trap. There two charges are given where a level lies within 0.1 eV, and a neutral defect's spread carrier counts as given up. The screening length is 2π times the in-plane polarisability. One-electron levels are Kohn–Sham eigenvalues above that method's valence band, aligned by the far atoms with no charge correction. They're among the ten bands on either side of the last filled one, less those that spread over the cell. Without spin or spin–orbit coupling each holds two electrons. HSE06's solid reservoirs have r²SCAN+rVV10's cells, which are scaled to its own minimum unless they hold layers, chains or molecules. In a limit that is rich in one of the host's elements, the monolayer sets the other's, and no further compound is considered. A method in which the monolayer is unstable against its elements has no such limits. Heights count from the bent sheet, and nearest atoms are in Å from the defect's middle, with z along the normal. Moments are Hirshfeld's. A small v is a vacancy.", "notes": ["The functionals differ over magnetic metals, and HSE06 suits them least, so formation energies from metallic Fe are less sure, though the levels don't rest on that. In HSE06, r²SCAN+rVV10 and rev-vdW-DF2 that metal has 2.9, 2.6 and 2.1 μB, and a cohesion of 3.3, 4.9 and 5.0 eV an atom.", "Fe_W(+1) has opposed moments in HSE06, which favours them, so it may be a broken-symmetry stand-in for the true spin state. Its largest moment is 3.0 μB there, and 1.4 in r²SCAN+rVV10.", "Fe_W(+1) ended with other moments in rev-vdW-DF2 than it started with.", "Fe_W(0) has opposed moments in HSE06, which favours them, so it may be a broken-symmetry stand-in for the true spin state. Its largest moment is 3.5 μB there, and 1.7 in r²SCAN+rVV10.", "Fe_W(0) has its Fe 0.13 Å from the site in r²SCAN+rVV10, from which rev-vdW-DF2 starts, against HSE06's 0.00.", "Fe_W(-1) has opposed moments in HSE06, which favours them, so it may be a broken-symmetry stand-in for the true spin state. Its largest moment is 3.5 μB there, and 3.2 in r²SCAN+rVV10.", "Fe_W(-1) ended with other moments in rev-vdW-DF2 than it started with.", "Fe_W(-2) ended with other moments in rev-vdW-DF2 than it started with.", "In HSE06 the level to the charge +2 lies well inside the valence band, and isn't listed.", "In HSE06 the charge +1 is stable over less than 0.15 eV, which is within the method's error."], "host_values": {"lattice_constants_Å": {"HSE06": [3.287], "r²SCAN+rVV10": [3.299], "rev-vdW-DF2": [3.304]}, "bonds_in_HSE06_Å": {"W–Se": [2.52]}, "band_gap_eV": {"HSE06": 2.08, "screened hybrid": 2.58, "r²SCAN+rVV10": 1.7, "rev-vdW-DF2": 1.6, "r²SCAN+rVV10 with spin–orbit coupling": 1.41, "G₀W₀ from r²SCAN, on HSE06's structure": 2.35}, "valence_band_from_the_vacuum_eV": {"HSE06": -5.47, "screened hybrid": -5.77, "r²SCAN+rVV10": -5.34, "rev-vdW-DF2": -5.31, "r²SCAN+rVV10 with spin–orbit coupling": -5.09}, "static_screening_length_in_r²SCAN+rVV10_Å": 44.1, "formation_energy_eV_per_formula_unit": {"HSE06": -1.94, "r²SCAN+rVV10": -1.62, "rev-vdW-DF2": -1.48}}, "formation_energy_when_neutral_eV": {"from bcc Fe and bcc W": {"HSE06": 2.67, "r²SCAN+rVV10": 2.67, "rev-vdW-DF2": 2.18}, "on the two limits": "They are lower bounds, since a guest's own compounds with the host's elements may form first, which can raise them by several eV.", "W-rich, with Fe from bcc Fe": {"HSE06": 2.67, "r²SCAN+rVV10": 2.67, "rev-vdW-DF2": 2.18}, "Se-rich, with Fe from bcc Fe": {"HSE06": 0.72, "r²SCAN+rVV10": 1.05, "rev-vdW-DF2": 0.7}}, "charge_with_the_Fermi_level_at_mid_gap": {"HSE06": "0", "screened hybrid": "0", "r²SCAN+rVV10": "0", "rev-vdW-DF2": "0"}, "charges_stable_within_the_gap": {"HSE06": [1, 0, -1], "screened hybrid": [1, 0, -1, -2]}, "charge_transition_levels": [{"transition": "(+1/0)", "from_the_vacuum_eV": {"HSE06": -5.45, "screened hybrid": -5.3, "r²SCAN+rVV10": -5.09, "rev-vdW-DF2": -5.02, "r²SCAN+rVV10 with spin–orbit coupling": -5.06}, "above_the_valence_band_eV": {"HSE06": 0.02, "screened hybrid": 0.47, "r²SCAN+rVV10": 0.26, "rev-vdW-DF2": 0.3, "r²SCAN+rVV10 with spin–orbit coupling": 0.02}, "below_the_conduction_band_eV": {"HSE06": 2.06, "screened hybrid": 2.11, "r²SCAN+rVV10": 1.45, "rev-vdW-DF2": 1.3, "r²SCAN+rVV10 with spin–orbit coupling": 1.39}}, {"transition": "(0/-1)", "from_the_vacuum_eV": {"HSE06": -4.23, "screened hybrid": -4.23, "r²SCAN+rVV10": -4.26, "rev-vdW-DF2": -4.08, "r²SCAN+rVV10 with spin–orbit coupling": -4.26}, "above_the_valence_band_eV": {"HSE06": 1.25, "screened hybrid": 1.54, "r²SCAN+rVV10": 1.09, "rev-vdW-DF2": 1.23, "r²SCAN+rVV10 with spin–orbit coupling": 0.83}, "below_the_conduction_band_eV": {"HSE06": 0.83, "screened hybrid": 1.04, "r²SCAN+rVV10": 0.62, "rev-vdW-DF2": 0.37, "r²SCAN+rVV10 with spin–orbit coupling": 0.58}}, {"transition": "(-1/-2)", "from_the_vacuum_eV": {"HSE06": -3.34, "screened hybrid": -3.34, "r²SCAN+rVV10": -3.34, "rev-vdW-DF2": -3.12, "r²SCAN+rVV10 with spin–orbit coupling": -3.32}, "above_the_valence_band_eV": {"HSE06": 2.14, "screened hybrid": 2.43, "r²SCAN+rVV10": 2.01, "rev-vdW-DF2": 2.2, "r²SCAN+rVV10 with spin–orbit coupling": 1.77}, "below_the_conduction_band_eV": {"HSE06": -0.06, "screened hybrid": 0.15, "r²SCAN+rVV10": -0.31, "rev-vdW-DF2": -0.6, "r²SCAN+rVV10 with spin–orbit coupling": -0.36}}], "agreement_of_the_methods": "HSE06, r²SCAN+rVV10 and rev-vdW-DF2 agree on the sign of the formation energy from the elements, and span 0.49 eV, or 18% of the largest. HSE06, screened hybrid, r²SCAN+rVV10 and rev-vdW-DF2 agree on its charge at mid-gap. From the vacuum, the 4 functionals' (+1/0) levels span 0.43 eV, or 21% of HSE06's gap. From the vacuum, the 4 functionals' (0/-1) levels span 0.18 eV, or 9% of HSE06's gap. From the vacuum, the 4 functionals' (-1/-2) levels span 0.22 eV, or 11% of HSE06's gap.", "states": [{"charge": 1, "method": "HSE06", "net_spin_μB": 1, "structure": "One Fe lies 0.06 Å sideways from a site of W, with 6 Se at 2.46 (×4) and 2.59 (×2) Å and 6 W at 3.30 (×2), 3.32 (×2) and 3.39 (×2) Å.", "largest_moments_μB": ["Fe 3.05", "W -0.28", "W -0.28", "W -0.28", "W -0.27", "W -0.25", "W -0.25"], "Bader_charges_e": ["Fe +0.88"], "one_electron_levels_in_the_gap_eV": {"HSE06": ["0.01: up, filled, 81% on Se, 10% on Fe, 8% on W", "0.70: up, empty, 77% on Se, 16% on Fe, 7% on W", "0.95: up, empty, 60% on W, 36% on Se", "1.02: up, empty, 60% on W, 36% on Se", "1.13: up, empty, 64% on W, 32% on Se", "1.76: down, empty, 47% on Fe, 36% on W, 17% on Se", "1.87: down, empty, 78% on W, 21% on Se", "2.06: down, empty, 44% on W, 32% on Fe, 24% on Se"], "r²SCAN+rVV10 with spin–orbit coupling": ["0.06: filled", "0.43: empty", "0.56: empty", "0.64: empty", "0.68: empty", "0.80: empty", "0.89: empty", "1.00: empty", "1.35: empty", "1.38: empty"]}, "charge_correction_eV": 0.72, "nearest_atoms": ["Fe 0.00 0.00 0.00", "Se 1.62 -0.90 1.61", "Se 1.62 -0.90 -1.61", "Se -1.62 -0.91 1.62", "Se -1.62 -0.91 -1.62", "Se 0.00 2.00 -1.64", "Se 0.00 2.00 1.64", "W 1.68 -2.84 0.00", "W -1.68 -2.84 0.00", "W -3.32 0.04 0.00", "W 3.32 0.04 0.00", "W -1.64 2.97 0.00", "W 1.64 2.97 0.00"], "next_states_found": [{"higher_by_eV": {"HSE06": 0.21}, "net_spin_μB": 1, "structure": "One Fe lies 0.12 Å sideways from a site of W, with 6 Se at 2.42 (×2) and 2.46 (×4) Å and 6 W at 3.25 (×2), 3.32 (×2) and 3.46 (×2) Å. Its moments are opposed (a broken-symmetry state), so this isn't a true gap between multiplets."}, {"higher_by_eV": {"HSE06": 0.33}, "net_spin_μB": 3, "structure": "One Fe lies 0.21 Å sideways from a site of W, with 6 Se at 2.44 (×2), 2.46 (×2) and 2.62 (×2) Å and 4 W at 3.17 (×2), 3.29 and 3.38 Å."}]}, {"charge": 0, "method": "HSE06", "net_spin_μB": 2, "structure": "One Fe lies on a site of W, with 6 Se at 2.55 Å and 6 W at 3.34 Å.", "largest_moments_μB": ["Fe 3.47", "W -0.30", "W -0.30", "W -0.30", "W -0.30", "W -0.30", "W -0.30"], "Bader_charges_e": ["Fe +1.02"], "one_electron_levels_in_the_gap_eV": {"HSE06": ["0.13 (×2): up, filled, 81% on Se, 10% on Fe, 8% on W", "1.17 (×2): up, empty, 60% on W, 36% on Se", "1.37: up, empty, 64% on W, 32% on Se", "1.92: down, empty, 78% on W, 22% on Se"], "r²SCAN+rVV10 with spin–orbit coupling": ["0.21: filled", "0.28: filled", "0.69: empty", "0.80: empty", "0.92 (×2): empty", "1.19: empty", "1.27: empty"]}, "nearest_atoms": ["Fe 0.00 0.00 0.00", "Se 0.00 1.94 1.65", "Se 1.68 -0.97 1.65", "Se 0.00 1.94 -1.65", "Se 1.68 -0.97 -1.65", "Se -1.68 -0.97 1.65", "Se -1.68 -0.97 -1.65", "W 1.64 2.91 0.00", "W -1.70 -2.88 0.00", "W -1.64 2.91 0.00", "W 1.70 -2.88 0.00", "W 3.34 -0.03 0.00", "W -3.34 -0.03 0.00"], "next_states_found": [{"higher_by_eV": {"HSE06": 0.32}, "net_spin_μB": 2, "structure": "One Fe lies on a site of W, with 6 Se at 2.46 (×4) and 2.58 (×2) Å and 6 W at 3.29 (×2), 3.33 (×2) and 3.37 (×2) Å. Its moments are opposed (a broken-symmetry state), so this isn't a true gap between multiplets."}, {"higher_by_eV": {"HSE06": 0.59}, "net_spin_μB": 2, "structure": "One Fe lies 0.11 Å sideways from a site of W, with 6 Se at 2.43 (×4) and 2.45 (×2) Å and 6 W at 3.24 (×2), 3.37 (×2) and 3.42 (×2) Å."}]}, {"charge": -1, "method": "HSE06", "net_spin_μB": 3, "structure": "One Fe lies 0.07 Å sideways from a site of W, with 6 Se at 2.55 Å and 6 W at 3.30 (×2), 3.32 (×2) and 3.40 (×2) Å.", "largest_moments_μB": ["Fe 3.52", "W -0.32", "W -0.32", "W -0.26", "W -0.26", "Se 0.08", "Se 0.08"], "Bader_charges_e": ["Fe +1.04"], "one_electron_levels_in_the_gap_eV": {"HSE06": ["0.24: up, filled, 81% on Se, 11% on Fe, 9% on W", "0.34: up, filled, 82% on Se, 10% on Fe, 8% on W", "0.64: up, filled, 61% on W, 36% on Se", "1.37: up, empty, 58% on W, 38% on Se", "1.41: up, empty, 63% on W, 33% on Se", "0.05: down, filled, 57% on W, 31% on Se, 13% on Fe", "0.13: down, filled, 63% on W, 29% on Se, 8% on Fe", "0.28: down, filled, 57% on W, 29% on Se, 14% on Fe"], "r²SCAN+rVV10 with spin–orbit coupling": ["0.15: filled", "0.34: filled", "0.37: filled", "0.45: filled", "0.80: empty", "0.85: empty"]}, "charge_correction_eV": 0.77, "nearest_atoms": ["Fe 0.00 0.00 0.00", "Se -1.65 -1.04 1.64", "Se -1.65 -1.04 -1.64", "Se 1.65 -1.04 -1.64", "Se 1.65 -1.04 1.64", "Se 0.00 1.92 1.66", "Se 0.00 1.92 -1.66", "W 1.63 2.86 0.00", "W -1.64 2.86 0.00", "W 3.32 -0.13 0.00", "W -3.32 -0.13 0.00", "W 1.63 -2.98 0.00", "W -1.63 -2.98 0.00"], "next_states_found": [{"higher_by_eV": {"HSE06": 0.32}, "net_spin_μB": 5, "structure": "One Fe lies 0.15 Å sideways from a site of W, with 6 Se at 2.49 (×2) and 2.58 (×4) Å and 6 W at 3.19, 3.25, 3.31, 3.36 and 3.51 (×2) Å."}, {"higher_by_eV": {"HSE06": 0.39}, "net_spin_μB": 3, "structure": "One Fe lies 0.16 Å sideways from a site of W, with 6 Se at 2.44 (×4) and 2.60 (×2) Å and 6 W at 3.21 (×2), 3.35 (×2) and 3.46 (×2) Å."}]}, {"charge": -2, "method": "HSE06", "net_spin_μB": 4, "structure": "One Fe lies 0.05 Å sideways from a site of W, with 6 Se at 2.54 Å and 6 W at 3.29 (×2) and 3.37 (×4) Å.", "largest_moments_μB": ["Fe 3.58", "W -0.29", "W -0.29", "Se 0.13", "Se 0.13", "W 0.10", "W 0.10"], "Bader_charges_e": ["Fe +1.07"], "one_electron_levels_in_the_gap_eV": {"HSE06": ["0.40: up, filled, 81% on Se, 11% on Fe, 9% on W", "0.51: up, filled, 82% on Se, 10% on Fe, 8% on W", "0.78: up, filled, 58% on W, 38% on Se", "0.85: up, filled, 61% on W, 35% on Se", "1.54: up, empty, 60% on W, 36% on Se", "0.24: down, filled, 55% on W, 32% on Se, 13% on Fe", "0.39: down, filled, 60% on W, 29% on Se, 11% on Fe", "0.49: down, filled, 51% on W, 30% on Se, 19% on Fe"], "r²SCAN+rVV10 with spin–orbit coupling": ["0.20: filled", "0.33: filled", "0.51: filled", "0.56 (×2): filled", "0.70: filled", "0.98: empty"]}, "charge_correction_eV": 3.05, "nearest_atoms": ["Fe 0.00 0.00 0.00", "Se 1.68 -0.97 1.64", "Se 1.68 -0.97 -1.64", "Se 0.07 1.94 1.65", "Se 0.07 1.94 -1.65", "Se -1.64 -1.03 1.65", "Se -1.64 -1.03 -1.65", "W -1.55 2.90 0.00", "W -3.29 -0.10 0.00", "W 1.69 -2.92 0.00", "W 3.37 -0.01 0.00", "W 1.74 2.88 0.00", "W -1.62 -2.95 0.00"], "next_states_found": [{"higher_by_eV": {"HSE06": 0.29}, "net_spin_μB": 6, "structure": "One Fe lies 0.15 Å sideways from a site of W, with 6 Se at 2.47 (×2) and 2.59 (×4) Å and 6 W at 3.21 (×2), 3.35 (×2) and 3.53 (×2) Å."}]}], "lowest_neutral_shapes_of_the_search": [{"method": "r²SCAN+rVV10, roughly, in the small cell", "above_the_lowest_eV": 0.0, "net_spin_μB": 2, "structure": "One Fe lies on a site of W, with 6 Se at 2.45 (×4) and 2.58 (×2) Å and 6 W at 3.30 (×2), 3.34 (×2) and 3.36 (×2) Å."}, {"method": "r²SCAN+rVV10, roughly, in the small cell", "above_the_lowest_eV": 0.19, "net_spin_μB": 0, "structure": "One Fe lies 0.26 Å sideways from a site of W, with 6 Se at 2.34 (×2) and 2.44 (×4) Å and 4 W at 3.10 (×2) and 3.31 (×2) Å."}, {"method": "r²SCAN+rVV10, roughly, in the small cell", "above_the_lowest_eV": 0.49, "net_spin_μB": 4, "structure": "One Fe lies 0.28 Å sideways from a site of W, with 6 Se at 2.41 (×4), 2.67 and 2.69 Å and 4 W at 3.06, 3.14, 3.32 and 3.45 Å."}], "run_times": ["r²SCAN+rVV10 single point in our DFT code (48 atoms): 18 s on 4 vCPUs (AMD EPYC).", "r²SCAN+rVV10 rough relaxations of the search, up to eight in turn, in our DFT code, 20 runs (48 atoms): 46 to 2,008 s each on 4 vCPUs (AMD EPYC, Intel Xeon).", "relaxations with a learned potential, and not DFT (48 atoms): 9 s on one shared H100.", "relaxations with the learned potential PET-MAD, and not DFT (48 atoms): 83 s on 16 vCPUs (Intel Xeon).", "r²SCAN+rVV10 single point in our DFT code, 7 runs (108 atoms): 43 to 150 s each on 16 vCPUs (AMD EPYC).", "r²SCAN+rVV10 relaxation in our DFT code, 14 runs (108 atoms): 92 to 384 s each on 16 vCPUs (AMD EPYC, Intel Xeon).", "HSE06 single point in our DFT code (108 atoms): 14 s on one H200.", "HSE06 relaxation in our DFT code, 5 runs (108 atoms): 16 to 33 s each on one H100.", "HSE06 relaxation in our DFT code, 13 runs (108 atoms): 19 to 29 s each on one H200.", "HSE06 search for a lower electronic state in our DFT code, 2 runs (108 atoms): 65 to 87 s each on one H100.", "r²SCAN+rVV10 search for a lower electronic state in our DFT code, 5 runs (108 atoms): 370 to 1,363 s each on 16 vCPUs (AMD EPYC, Intel Xeon).", "screened hybrid single point in our DFT code (108 atoms): 36 s on one H200.", "screened hybrid single point with a search for a lower electronic state in our DFT code (108 atoms): 152 s on one H100.", "rev-vdW-DF2 single point in our DFT code (108 atoms): 27 s on 16 vCPUs (AMD EPYC).", "rev-vdW-DF2 relaxation with a search for a lower electronic state in our DFT code, 5 runs (108 atoms): 79 to 412 s each on 16 vCPUs (AMD EPYC, Intel Xeon).", "r²SCAN+rVV10 spin–orbit single point in our DFT code (108 atoms): 15 s on one H200.", "r²SCAN+rVV10 spin–orbit single point with a search for a lower electronic state in our DFT code (108 atoms): 28 s on one H100.", "screened hybrid single point with a search for a lower electronic state in our DFT code, 4 runs (108 atoms): 132 to 175 s each on one H200.", "r²SCAN+rVV10 spin–orbit single point with a search for a lower electronic state in our DFT code, 4 runs (108 atoms): 43 to 69 s each on one H200.", "HSE06 search for a lower electronic state in our DFT code, 3 runs (108 atoms): 48 to 56 s each on one H200."]}